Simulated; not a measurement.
{"formula": "GdY15O24", "space_group": "C2", "property": "surface energy and band edges", "of": {"face": "(0 0 1)", "terminations": ["YO2, with O at 0.18 Å, 2 Y at 0.27 Å, O at 0.37 Å, YO2 at 0.53 Å, YO3 at 1.98 Å and 2 Y at 2.14 Å beneath it as cut", "YO3, with GdY at 0.16 Å beneath it as cut"]}, "method": {"name": "r²SCAN on a slab, with HSE06 for the band edges that are marked so", "program": "dft", "known_error": "Magnets with a gap are untested, and on ten faces of other crystals ionisation energies were on average 0.8 eV too low in r²SCAN and 0.4 eV off in HSE06, and up to 1.7 and 1.1 too low."}, "notes": ["The slab was started in the crystal's magnetic order, and no other was tried at the face.", "The band edges are the crystal's own, and leave out the face's states in the gap, which either side may hold.", "The moments are sizes, for each element's outermost atoms, however deep those lie. Each is within a sphere whose radius is about 0.4 of its atom's shortest bond, so a change in that bond at the face changes the value by that alone.", "The cut breaks 12.5 Y–O (2.25 to 2.34 Å) and 2.5 Gd–O (2.28 to 2.37 Å) bonds per nm², for the two new faces together.", "The slab's two sides differ, so its energy and stress are their means, and any pair of numbers is in the order of the terminations.", "The slab's atoms weren't shaken in DFT, so any distortion that orders the orbitals at the face may have been missed. In our tests with a U on six faces whose ions have a choice of orbitals, shaking lowered two surface energies, by 12 and 23%.", "The slab is bare and stoichiometric. A learned potential (PET-OMat, with Tb for Gd) chose its cut and starting positions, from which r²SCAN relaxed it, with its middle held. A reconstruction may have been missed.", "The remaining notes are on the crystal's structure and ground state.", "The gap in r²SCAN is typically 20 to 30% too narrow, by our tests.", "r²SCAN can choose the wrong magnetic order, or give one to a crystal that really has none."], "caution": "Some of these results are doubtful; see the notes after them.", "values": {"mean_surface_energy_J_per_m2": 1.33, "ionisation_energy_eV": [5.21, 4.99], "electron_affinity_eV": [0.69, 0.48], "ionisation_energy_hse06_eV": [5.94, 5.72], "electron_affinity_hse06_eV": [0.35, 0.13], "filled_surface_states_above_valence_top_eV": 0.29, "empty_surface_states_below_conduction_bottom_eV": 0.76, "mean_tensile_surface_stress_averaged_over_directions_N_per_m": 0.3, "outer_atoms_move_out_from_slab_middle_A": [{"O": -0.06, "Y": -0.2}, {"O": -0.08, "Y": -0.22}], "moment_within_spheres_of_topmost_atoms_μB": [{"Gd": 6.84}, {"Gd": 6.79}], "their_moment_within_spheres_in_the_crystal_μB": [{"Gd": 6.85}, {"Gd": 6.85}]}, "structure": {"cell": {"a": 15.011, "b": 10.625, "c": 10.62, "beta": 134.96}, "sites": [["Gd", "2a", 0, -0.0004, 0], ["Y", "2a", 0, 0.5005, 0], ["Y", "2b", 0, 0.4352, 0.5], ["Y", "2b", 0, 0.9353, 0.5], ["Y", "4c", 0.0329, 0.2183, 0.7827], ["Y", "4c", 0.0325, 0.7172, 0.283], ["Y", "4c", 0.2494, 0.2171, 0.7489], ["Y", "4c", 0.2494, 0.4675, 0.5315], ["Y", "4c", 0.2498, 0.4679, 0.0327], ["Y", "4c", 0.2496, 0.7183, 0.7494], ["O", "4c", 0.1091, 0.0878, 0.7074], ["O", "4c", 0.1093, 0.3479, 0.0111], ["O", "4c", 0.1092, 0.5879, 0.5111], ["O", "4c", 0.1108, 0.8459, 0.2106], ["O", "4c", 0.1194, 0.3164, 0.4789], ["O", "4c", 0.1202, 0.6197, 0.9797], ["O", "4c", 0.12, 0.8165, 0.7607], ["O", "4c", 0.1213, 0.1201, 0.264], ["O", "4c", 0.1521, 0.3586, 0.7819], ["O", "4c", 0.1514, 0.5764, 0.2813], ["O", "4c", 0.1515, 0.8585, 0.5218], ["O", "4c", 0.1532, 0.0789, 0.0223]], "relaxed_in": "r²SCAN", "starting_structure": "a guess, made by putting other elements into another crystal's structure, and relaxing or resizing it with learned potentials", "slab": {"atoms": 120, "thickness_A": 22.5, "surface_cell": {"a": 9.2, "b": 9.2, "gamma": 109.4}}}, "ground_state": {"method": "r²SCAN", "program": "dft", "energy_above_hull_meV_per_atom": 0, "magnetic_order": "ferromagnetic", "kind_of_order_is_decided_in_this_method": false}, "notes_on_the_results": {"notes": ["The lowest of the face's empty states lies only 1.24 eV under the lower of the two vacuum levels. If it's on that side, it may reach well outside the face.", "Another cut of this face gives 1.34 J/m², as the mean of its two sides.", "The remaining notes are on the crystal's structure and ground state.", "The magnetic order is undecided, since the lowest states are too close to rank with confidence. The spins lie 9.2 Å or more apart and hardly couple, so they would be paramagnetic at all but the lowest temperatures."]}, "run_times": {"this_property": ["The learned potential PET-OMat, first guess at the structure, which DFT may not use (40 atoms): 9 s on 4 vCPUs (AMD EPYC).", "The learned potential PET-OMat, screening and relaxations of candidate slabs, 4 runs: from 66 s (at most 96 atoms, 1 face) to 5.2 min (at most 96 atoms, 7 faces) on 16 vCPUs, summing to 12 min.", "r²SCAN single point, 23 runs (spin-polarised): from 37 s (40 atoms, 32 k-points) to 8.1 min (240 atoms, 4 k-points, cell with vacuum) on 16 vCPUs (AMD EPYC), summing to 58 min.", "r²SCAN relaxation in a fixed cell, 9 runs (4 k-points, spin-polarised, cell with vacuum): from 77 s (80 atoms, 4 steps) to 3.3 min (160 atoms, 4 steps) on 16 vCPUs (AMD EPYC), summing to 18 min.", "r²SCAN relaxation in a fixed cell (240 atoms, 4 k-points, spin-polarised, cell with vacuum, 5 steps): 6.7 min on 32 vCPUs (AMD EPYC).", "r²SCAN single point with band energies, 7 runs (spin-polarised): from 15 s (40 atoms, 2×2×2 k-mesh, bands at 1 k-point) to 26 min (240 atoms, 4 k-points, bands at 14 k-points, cell with vacuum) on 16 vCPUs, summing to 51 min.", "HSE06 single point with band energies (40 atoms, 2×2×2 k-mesh, bands at 3 k-points, spin-polarised): 2.0 min on 16 vCPUs (AMD EPYC).", "HSE06 single point, 5 runs (spin-polarised, cell with vacuum): from 3.2 min (80 atoms, 4 k-points) to 5.3 min (160 atoms, 1 k-point) on 16 vCPUs (AMD EPYC), summing to 22 min.", "Together these used 47 vCPU-hours.", "These runs were for 5 cuts of its faces together."]}}